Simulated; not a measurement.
{"formula": "Hf2CrAl3", "space_group": "P6_3/mmc", "property": "orbital make-up of the electronic states", "method": {"name": "r²SCAN, with Löwdin's projections of the states", "program": "our DFT code", "known_error": "In our tests on 61 crystals, our DFT code and VASP agreed within 0.05 eV on a centre and 1 point on a share nine times in ten, but another choice of orbitals often changes a share by 10 to 60% of itself, and typically moves a centre by 0.1 eV, or by 0.3 for an early metal's d and 0.7 for a metal's p."}, "notes": ["Our DFT code projects the states on free atoms' orbitals, made orthogonal by Löwdin's method, and our own script averages over energy, so counts and shares are approximate.", "A shell's centre is the mean energy of the middle 80% of its filled states, over all its element's atoms, and its marks are the means around their 10% and 90% points. Its count includes its share of the bonds, so a formally empty shell has one too.", "Energies are from the Fermi level, and states are counted down to −17 eV. A shell may have gaps between its marks, so its centre is a mean and needn't be a level. Weight in a distant band can pull a mark far out, and the centre too.", "Densities of states are of both spins, and are converged to about 5%, except beside narrow peaks and in dips. Those at the Fermi level are averaged over about 0.1 eV, so beside a steep edge they take in its tail.", "The rest of the states lies in shells that aren't named, such as most elements' outer s, or in no orbital, as between the atoms. Most metals' empty p shells aren't projected on, so their neighbours' counts and shares take in part of that weight.", "These states are calculated without spin–orbit coupling, which would split Hf 5d.", "The remaining notes are on the crystal's structure and ground state.", "r²SCAN can give a metal moments that are too large, or that the real one lacks, and can choose the wrong order."], "structure": {"cell": {"a": 5.285, "c": 8.513}, "sites": [["Hf", "4f", "1/3", "2/3", 0.0553], ["Cr", "2a", 0, 0, 0], ["Al", "6h", 0.8305, 0.661, 0.25]], "relaxed_in": "r²SCAN", "starting_structure": "a calculated one from the Alexandria database"}, "values": {"filled_shells": {"Hf 5d": {"electrons_per_atom": 3.1, "centre_eV": -2.02, "lower_mark_eV": -5.1, "upper_mark_eV": -0.5}, "Cr 3d": {"electrons_per_atom": 5.0, "centre_eV": -2.29, "lower_mark_eV": -3.9, "upper_mark_eV": -0.9}, "Al 3p": {"electrons_per_atom": 2.4, "centre_eV": -3.55, "lower_mark_eV": -7.3, "upper_mark_eV": -1.2}}, "states_at_the_fermi_level_per_eV_per_atom": 0.44, "mean_states_per_eV_per_atom_in_ranges_from_the_fermi_level": {"−1.5 to 0 eV": 0.57, "−0.3 to 0 eV": 0.41, "0 to 0.3 eV": 0.74, "0 to 1.5 eV": 0.66}, "shares_at_the_fermi_level_percent": {"Hf 5d": 47, "Cr 3d": 28, "Al 3p": 16, "the rest": 9}, "states_at_the_fermi_level_per_eV_per_atom_of_its_element": {"Hf 5d": 0.62, "Cr 3d": 0.75, "Al 3p": 0.14}}, "ground_state": {"method": "r²SCAN", "program": "our DFT code", "energy_above_hull_meV_per_atom": 0, "magnetic_order": "ferromagnetic"}, "notes_on_the_results": {"notes": ["Within 1.5 eV of the Fermi level the density of states, per eV and atom and averaged over about 0.1 eV, is highest (0.95) at the lower end of that range. Within 1.5 eV of the Fermi level it is lowest (0.23) at −0.40 eV."]}, "run_times": {"this_property": ["Our DFT code, r²SCAN single point with density of states (12 atoms, 256 k-points, 1,568-point k-mesh for the density of states, spin-polarised): 32 s on 16 vCPUs (AMD EPYC)."]}}